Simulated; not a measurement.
{"formula": "C5H5Ag2Cl2NS", "space_group": "P2_1/c", "property": "refractive index and optical absorption", "method": {"name": "r²SCAN+rVV10 by independent particles, moved to HSE06's gap, without excitons, local fields, phonons or spin–orbit coupling", "program": "dft", "known_error": "In our tests on 54 crystals with direct gaps over 1.2 eV, it missed the refractive index measured below the gap by 3% on average, while Abbe numbers were about a quarter too high, and absorption near the edge was often only half the measured."}, "notes": ["Local fields would lower the index and the absorption most for light polarised perpendicular to its layers. In our tests on four layered semiconductors, that index less the one within the layers was 0.2 to 0.6 too high, so a large birefringence may be half the real one, and a small one many times too small or of the wrong sign.", "The onsets share the error of HSE06's gap. In our tests on 80 compounds of Cu or Ag, HSE06 missed the measured gap by 0.35 eV on average, and was usually too narrow.", "Coordinates of k are in the reciprocal axes of the conventional cell.", "The remaining notes are on the crystal's structure and ground state.", "r²SCAN+rVV10 puts Cu's and Ag's filled d levels too high, so such a compound's gap is typically 0.6 to 1.1 eV too narrow, and can close."], "structure": {"cell": {"a": 4.169, "b": 10.313, "c": 19.041, "beta": 91.55}, "sites": [["Ag", "4e", 0.212, 0.1479, 0.4797], ["Ag", "4e", 0.2488, 0.6334, 0.5402], ["C", "4e", 0.0069, 0.6271, 0.2454], ["C", "4e", 0.027, 0.1782, 0.1317], ["C", "4e", 0.1184, 0.102, 0.1903], ["C", "4e", 0.1878, 0.7188, 0.8578], ["C", "4e", 0.3083, 0.699, 0.7924], ["N", "4e", 0.2193, 0.7241, 0.2382], ["H", "4e", 0.0516, 0.073, 0.302], ["H", "4e", 0.2632, 0.6558, 0.9006], ["H", "4e", 0.2881, 0.0235, 0.1841], ["H", "4e", 0.319, 0.7419, 0.1904], ["H", "4e", 0.4818, 0.6241, 0.7813], ["S", "4e", 0.1828, 0.1433, 0.0506], ["Cl", "4e", 0.2969, 0.5387, 0.0832], ["Cl", "4e", 0.3195, 0.1459, 0.8679]], "relaxed_in": "r²SCAN+rVV10", "starting_structure": "a measured one from the Crystallography Open Database"}, "values": {"refractive_index_at_long_wavelengths": 2.08, "electronic_permittivity": 4.34, "refractive_index_at_589_nm": 2.24, "refractive_index_at_589_nm_by_polarisation": {"at 19° from a": 2.02, "along b": 2.06, "at 17° from c": 2.6}, "birefringence_at_long_wavelengths": 0.358, "birefringence_at_589_nm": 0.577, "abbe_number": 4.9, "onset_of_direct_absorption_at_1_per_μm_eV": 2.78, "onset_above_band_gap_eV": 0.02, "onset_of_direct_absorption_at_10_per_μm_eV": 2.78, "direct_absorption_at_589_nm_per_μm": 0, "efficiency_of_an_ideal_solar_cell_0.5_μm_thick_by_direct_absorption_percent": 7.4}, "ground_state": {"method": "r²SCAN+rVV10", "program": "dft", "energy_above_hull_meV_per_atom": 170, "magnetic_order": "none"}, "notes_on_the_results": {"notes": ["Every transition is moved up by 0.71 eV, which makes the least direct gap 2.78 eV, as in HSE06. That is also its band gap, to within 0.02 eV.", "The transition across r²SCAN+rVV10's least direct gap, at a point near k = (0.03, 0.29, −0.08), is weak: its Kane energy 2|p|²/m is 0.97 eV, as a mean over polarisations. That is summed over the 2 transitions within about 0.03 eV of the lowest. The first transition at that point whose mean Kane energy is 1 eV or more lies 2.74 eV higher. But absorption is strong just above that gap, so the transition across the least direct gap doesn't describe the edge.", "The polarisations' onsets lie close together: their spread, from where one reaches 1 per μm to where all do, is 0.07 eV.", "Up to 10 eV, the mean ε₂, smoothed by 0.1 eV, has 5 peaks, of which the lowest in energy and the most prominent are 3.3 at 2.9 eV, 1.8 at 3.9 eV, 3.9 at 5.6 eV and 3.8 at 6.4 eV.", "Sunlight (AM1.5G) offers 3.4 mA/cm² above the band gap of 2.76 eV, of which a film 500 nm thick on a mirror, with no reflection at its front, absorbs 3.3. With only the radiative loss of a perfect absorber with that gap, a film's efficiency would be 7.4%."]}, "run_times": {"this_property": ["HSE06 single point with band energies (64 atoms, 10 k-points, bands at 8 k-points): 50 s on 32 vCPUs (AMD EPYC).", "r²SCAN+rVV10 single point with independent-particle optics (64 atoms, 20 k-points, 10-point k-mesh for the optics, 356 bands, k·p interpolation between the k-points): 45 s on 16 vCPUs (AMD EPYC).", "r²SCAN+rVV10 single point with independent-particle optics (64 atoms, 20 k-points, 1 k-point for the optics, 88 empty bands): 37 s on 16 vCPUs (AMD EPYC).", "Together these used 49 vCPU-minutes."]}}